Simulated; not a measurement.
{"formula": "TiCuAu2", "space_group": "Pmmn", "property": "electric field gradients and quadrupole couplings", "method": {"name": "r²SCAN", "program": "dft", "known_error": "These runs use's own PAW data, which differ from the ground state's."}, "notes": ["The gradients are for atoms at rest. Vzz is the tensor's principal value of largest size. A coupling is the size of eQVzz/h, for the isotope's tabulated quadrupole moment Q (Stone, IAEA, INDC(NDS)-0833, 2021).", "Spin–orbit coupling is left out, which can move the gradients at and beside Au. In our tests it moved some heavy elements' by next to nothing, and Bi's in Bi₂Se₃ by over half."], "caution": "Some of these results are doubtful; see the notes after them.", "structure": {"origin_choice": 2, "cell": {"a": 4.565, "b": 5.88, "c": 4.633}, "sites": [["Ti", "2a", 0.25, 0.25, 0.1713], ["Cu", "2b", 0.25, 0.75, 0.1793], ["Au", "4e", 0.25, 0.5034, 0.6873]], "relaxed_in": "r²SCAN", "starting_structure": "a calculated one from the Alexandria database"}, "values": {"sites": {"Ti": {"Vzz_1e21_V_per_m2": 1.05, "asymmetry": 0.05, "isotope": "49Ti", "quadrupole_coupling_size_MHz": 6.25, "highest_NQR_line_MHz": 1.34}, "Cu": {"Vzz_1e21_V_per_m2": -1.08, "asymmetry": 0.56, "isotope": "63Cu", "quadrupole_coupling_size_MHz": 5.77, "highest_NQR_line_MHz": 3.03}, "Au": {"Vzz_1e21_V_per_m2": 6.42, "asymmetry": 0.1, "Vzz_axis": "at 23° to its shortest bond (to Ti)", "isotope": "197Au", "quadrupole_coupling_size_MHz": 84.9, "highest_NQR_line_MHz": 42.5}}}, "ground_state": {"method": "r²SCAN", "program": "dft", "energy_above_hull_meV_per_atom": 60, "magnetic_order": "none"}, "notes_on_the_results": {"notes": ["Among the atoms of Au, Vzz lies along 2 different directions.", "By Löwdin's projections in the DFT code, Au's d orbitals hold 9.62 electrons, and dxy + dx²−y² − (dxz + dyz)/2 − dz² is −0.02, with z along the axis of Vzz. These counts move charge from anions to cations, so they compare only between sites with like neighbours, and to about 0.03 electron. A positive imbalance makes Vzz more positive, but uneven p orbitals, which aren't counted, often outweigh it.", "The gradient at Au is less sure than the known error says. Those of linear gold(I) were 11 to 38% too small, and those of square-planar gold(III) up to 1.9 mm/s off, most of all where the measured one is near zero.", "At Ti and Cu, a coarser mesh of k-points may change the gradient by up to a quarter, or by 0.04 × 10²¹ V/m² where it is small."]}, "run_times": {"this_property": ["r²SCAN single point with electric field gradients (8 atoms, 3,120 k-points): 92 s on 4 vCPUs (Intel Xeon).", "r²SCAN single point with electric field gradients on a coarser k-mesh as a check (8 atoms, 1,512 k-points): 98 s on 4 vCPUs (Intel Xeon).", "r²SCAN single point (8 atoms, 756 k-points): 47 s on 4 vCPUs (Intel Xeon).", "Together these used 16 vCPU-minutes."]}}